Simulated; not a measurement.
{"formula": "PtS", "space_group": "P4_2/m", "property": "point defect", "of": {"defect": "interstitial Pt"}, "method": {"name": "HSE06 supercell at one k-point, with the atoms held where r²SCAN left them after a search in PBEsol, and corrected for its size", "program": "VASP 6.6.1, with our DFT code for the band gap and the permittivities, and pydefect 0.10.1 for the correction", "known_error": "This sort of defect wasn't checked systematically, but donors' levels deeper than 0.1 eV were 0.3 eV from measured ones on average, and anion vacancies' 0.5 eV."}, "notes": ["Charges from +4 to 0 were calculated, in a supercell of 64 atoms whose images lie 11.3 Å apart. There, at one mean-value k-point, away from Γ, VASP relaxed 20 defect structures with PBEsol, and then, with r²SCAN, the best at each charge that the defect held. A relaxation stops, often at its first step in the second functional, once it is predicted to gain under 4 meV more in the first or 8 meV in the second, and that gain is counted. One that runs out of steps may have up to 50 meV left. The size correction (after Kumagai and Oba) uses a static permittivity of 15.3 to 15.9 by axis, from our DFT code's perturbation theory with r²SCAN. That functional gives this crystal a direct gap of only 0.54 eV, so the permittivity is a rough one, from a coarse k-mesh that avoids the points of high symmetry.", "Each charge's spin was chosen in PBEsol, at a k-point that splits degenerate levels, so a higher one may be the true one. Only its likeliest places were calculated, so a lower one may have been missed. Only the nearest neighbours are listed, so longer bonds may be left out.", "The remaining notes are on the crystal's structure and ground state.", "A real form can lie above another if it is made at high pressure or temperature. DFT can also misrank two forms, as r²SCAN puts rutile above anatase, and hcp Co above bcc."], "caution": "The crystal's structure or ground state is in some doubt; see the notes after the results.", "structure": {"cell": {"a": 6.45, "c": 6.616}, "sites": [["Pt", "2c", 0, 0.5, 0], ["Pt", "2e", 0, 0, 0.25], ["Pt", "4j", 0.4709, 0.2556, 0], ["S", "8k", 0.1937, 0.3072, 0.2269]], "relaxed_in": "r²SCAN", "starting_structure": "a calculated one from the Materials Project"}, "values": {"host_band_gap_eV": 1.25, "stable_charges": [2, 1, 0], "further_charges_may_be_stable": true, "transition_levels": [{"charges": "+2/+1", "above_valence_band_eV": 0.2, "below_conduction_band_eV": 1.05}, {"charges": "+1/0", "above_valence_band_eV": 0.97, "below_conduction_band_eV": 0.28}]}, "ground_state": {"method": "r²SCAN", "program": "our DFT code", "energy_above_hull_meV_per_atom": 36, "magnetic_order": "none"}, "notes_on_the_results": {"notes": ["VASP then ran HSE06 on four of the defect's structures and on the perfect cell, with the atoms held. Those are the states that were stable in r²SCAN or might become so, and the hybrid hasn't tested any other charge. The valence-band top is the perfect cell's highest level, moved by r²SCAN's step from its k-point to the true top, and the gap of 1.3 eV is HSE06's by our DFT code. These values leave out spin–orbit coupling, which narrows the ground state's gap by 0.07 eV.", "As the Fermi level rises through the gap, the defect's charge goes from +2 to +1, then 0. (+2/+1) lies 0.20 eV above the valence-band top and 1.05 eV below the conduction-band bottom. (+1/0) lies 0.97 eV above the valence-band top and 0.28 eV below the conduction-band bottom. No negative state was found to be stable in the gap.", "Counting from the valence-band top, the study from r²SCAN's energies, in the same gap, has (+2/+1) at 0.47 eV; (+1/0) at 1.02 eV.", "At a charge of +2, it has 2 S at 2.21 to 2.30 Å and 3 Pt at 2.50 to 2.65 Å. At a charge of +1, with one unpaired electron and 72% of the atoms' spin on three Pt, it has 2 S at 2.20 to 2.24 Å and 3 Pt at 2.51 to 2.62 Å. At a charge of 0, it has 2 S at 2.20 Å and 3 Pt at 2.54 to 2.61 Å.", "Where Pt has a partly filled d or f shell, its levels are less sure, since its structures and spins are r²SCAN's, and a hybrid too can misplace such a shell. No run was made at a negative charge, since the search stops where PBEsol shows no level of the defect's own for more electrons, so such a state isn't ruled out. That near the valence-band top, and at so high a charge, (+2/+1) may not lie in the gap at all, given the error of the correction for the cell's size. Not every starting structure settled in the search for a distortion that traps an electron at a charge of +2, so a lower state at a charge of +1 may have been missed.", "The remaining notes are on the crystal's structure and ground state.", "The crystal lies 36 meV per atom above another structure of this formula, a measured one (COD 1011334) in space group P4_2/mmc.", "In r²SCAN, a gap as narrow as this crystal's is often half the real one, or less."]}, "run_times": {"this_property": ["Our DFT code, r²SCAN single point (16 atoms, 36 k-points): 6 s on 4 vCPUs (AMD EPYC).", "Our DFT code, HSE06 single point with band energies (16 atoms, 54 k-points, bands at 5 k-points): 1.7 min on 16 vCPUs (AMD EPYC).", "Our DFT code, r²SCAN single point with band energies (16 atoms, 5×5×5 k-mesh, bands at 4 k-points): 14 s on 4 vCPUs (AMD EPYC).", "Our DFT code, r²SCAN DFPT permittivity and Born charges with their ground state (16 atoms, 32 k-points): 2.5 min on 16 vCPUs (AMD EPYC).", "Our DFT code, r²SCAN DFPT Γ-point phonons with their ground state (16 atoms, 32 k-points): 10 min on 16 vCPUs (AMD EPYC).", "pydefect, finite-size charge corrections, 23 runs: 1 to 3 s each on 4 vCPUs, summing to 42 s.", "Its runs, timed or not, include those on the perfect crystal, and the semilocal search for the defect's structures."]}}